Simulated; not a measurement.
{"formula": "LaZnAl", "space_group": "Imma", "property": "plasma frequency and Fermi velocity", "method": {"name": "r²SCAN", "program": "The DFT code and BoltzTraP2 26.3.1", "known_error": "In our tests on 28 metals, its plasma frequencies missed the measured ones by 13% in the median and were mostly too high, most of all in the magnets Fe and FeSn, at 1.7 and 2.6 times the measured."}, "notes": ["BoltzTraP2 interpolated the bands from 621 irreducible k-points. The sums over the Fermi surface are at 300 K, without spin–orbit coupling. The plasma frequency is Drude's, unscreened. All electrons are taken to have one mean free path λ, which isn't calculated. Correlations that make electrons heavier are left out."], "caution": "The crystal's structure or ground state is in some doubt; see the notes after the results.", "structure": {"cell": {"a": 5.631, "b": 5.726, "c": 8.024}, "sites": [["La", "4e", 0, 0.25, 0.6314], ["Zn", "4c", 0.25, 0.25, 0.25], ["Al", "4a", 0, 0, 0]], "relaxed_in": "r²SCAN", "starting_structure": "a calculated one from the Alexandria database"}, "values": {"plasma_frequency_eV": 4.65, "rms_fermi_velocity_1e5_m_per_s": 5.72, "resistivity_times_mean_free_path_1e-16_ohm_m2": 14.2, "lowest_plasma_frequency_eV": 4.42, "highest_plasma_frequency_eV": 4.85, "resistivity_times_mean_free_path_along_best_axis_1e-16_ohm_m2": 12.8, "resistivity_times_mean_free_path_along_worst_axis_1e-16_ohm_m2": 15.9}, "ground_state": {"method": "r²SCAN", "program": "dft", "energy_above_hull_meV_per_atom": 27, "magnetic_order": "none"}, "notes_on_the_results": {"notes": ["The plasma frequency is 4.85 eV along b, 4.67 along c and 4.42 along a, with a root mean square of 4.65. On their own k-mesh, these sums have 0.54 states per eV and atom at the Fermi level.", "The resistivity times λ is 12.8 × 10⁻¹⁶ Ω m² along b, 14.3 along c and 15.9 along a, with a harmonic mean of 14.2.", "The remaining notes are on the crystal's structure and ground state.", "Another structure of this formula, one from the Materials Project in space group C2/m, lies 24 meV per atom below the crystal."]}, "run_times": {"this_property": ["r²SCAN single point with band energies (6 atoms, 7×7×7 k-mesh, bands at 95 k-points): 17 s on 4 vCPUs (Intel Xeon).", "r²SCAN single point with band energies, 4 runs (6 atoms, 7×7×7 k-mesh): from 5 s (bands at 320 k-points) to 17 s (bands at 621 k-points) on 16 vCPUs, summing to 36 s.", "BoltzTraP2, band interpolation and Boltzmann transport, 3 runs (6 atoms, 4 bands): from 8 s (244 irreducible k-points) to 10 s (621 irreducible k-points) on 4 vCPUs (AMD EPYC), summing to 27 s.", "Together these used 13 vCPU-minutes."]}}